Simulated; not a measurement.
{"title": "Next cycle's ligand exchange, on β-Si₃N₄(0001) with 6.0 NH₂ and 6.0 NH per nm²: first HfCl₄ binds at N–H and loses Cl as HCl; then NH₃ replaces the grafted group's Cl with NH₂, releasing HCl (three times); and in this step SiH₂I₂ binds at the grafted group's N–H and loses I as HI", "sort": "next cycle's ligand exchange", "process": "Steps of this sort occur in a precursor's half-cycle of atomic layer deposition. These molecules and this surface are one of many combinations that were calculated for comparison, and need not be a working process.", "equation": "Hf–N–H* + SiH₂I₂ → Hf–N–SiH₂I* + HI", "notation": "A star marks what is bound to the surface. The atoms before a grafted atom count the surface's hydrogens that its ligands have taken, and it may be bonded to more.", "surface": "β-Si₃N₄(0001) with 6.0 NH₂ and 6.0 NH per nm², carrying the product of N–H* + HfCl₄ → N–HfCl₃* + HCl, and then of N–HfCl₃* + NH₃ → N–HfCl₂(NH₂)* + HCl, and then of N–HfCl₂(NH₂)* + NH₃ → N–HfCl(NH₂)₂* + HCl, and then of N–HfCl(NH₂)₂* + NH₃ → N–Hf(NH₂)₃* + HCl. Its Hf atom is bonded to one N and two NH₂ of the face's own", "molecules": ["HfCl₄, hafnium tetrachloride", "NH₃, ammonia", "SiH₂I₂, diiodosilane", "HI, hydrogen iodide"], "series": [{"series": "on β-Si₃N₄(0001) with 6.0 NH₂ and 6.0 NH per nm²: first HfCl₄ binds at N–H and loses Cl as HCl; then NH₃ replaces the grafted group's Cl with NH₂, releasing HCl (three times); and in this step SiH₂L₂ binds at the grafted group's N–H and loses L as HL", "what_changes": "the ligand L", "here": "I"}, {"series": "on β-Si₃N₄(0001) with 6.0 NH₂ and 6.0 NH per nm², at a grafted M–NH₂: SiH₂I₂ binds at N–H and loses I as HI", "what_changes": "the hydroxide or amide that is grafted beneath", "here": "Hf(NH₂)₃"}], "method": {"slab": "The slab was cut from the bulk crystal, with five atomic planes. Its lowest layers are held at the bulk's places, and their cut bonds are capped with H. Its top was annealed with the learned potential PET-MAD-S 1.6, and r²SCAN+rVV10 then chose among several forms. The cell has r²SCAN+rVV10's own lattice constants. The crystal's own narrow channels run straight through the slab, to its held back. For this record DFT relaxed all but the 60 held atoms of the slab's 168 (HfSi₄₅N₇₂H₅₀), in a periodic cell of 13.16 by 13.16 Å at 120° (1.50 nm²) that is 27.5 Å high.", "dft": "Plane-wave PAW DFT in our DFT code, with a cutoff of 510 eV (around which the plane waves fade out), the Γ point alone, Gaussian smearing of 0.01 eV and a dipole correction. Each gas is one molecule in a box, at the same cutoff. Structures were converged on r²SCAN+rVV10's own forces, to 0.03 eV/Å unless a doubt says otherwise, by our optimiser, in which a learned potential only chooses the next point. Each energy is then a single point with a search for lower electronic states, magnetic ones included. The values in HSE06-D3(BJ), rev-vdW-DF2, RPBE and ωB97M-V are such single points on r²SCAN+rVV10's structures, and not those methods' own minima or saddles. RPBE has no dispersion term, so can put a state that dispersion binds, as it does a large adsorbed molecule, far too high.", "search": "Paths were searched with the potential PET-MAD (PET-MAD-S 1.6, learned from r²SCAN without spin), with D3(BJ) added. From 22 choices of reacting atoms it relaxed 224 poses with the bonds half made, tried to climb from 32 of them to saddles, and drove the bonds from 20 other starts, and found 20 paths, repeats included. The choices were of these sorts: at an NH₂ bonded to one Hf, with that group's own hydrogen; at an NH₂ bonded to one Hf, with the proton brought to an NH₂ bonded to one Hf; at an NH₂ bonded to one Hf, with the proton brought to an NH bonded to two Si; at an NH₂ bonded to one Hf, with the proton brought to an NH₂ bonded to one Si. A second learned potential made 183 further searches for saddles and relaxed 200 poses of the adsorbed gas. 5 of the lowest paths were then tried in DFT. Each saddle has a negative curvature in DFT, and was followed down on both sides. A lower path, or another reaction altogether, may exist. Any barrier between the gas and the path's start wasn't searched for in DFT.", "zero_point_terms": "They are harmonic, from the vibrations of 13 atoms at and around the reacting bonds, with all the others held. Each is for r²SCAN+rVV10's own states, and needn't suit a method whose value is between others.", "warnings": "The optimiser's points go through the program's interface for dynamics, which can warn of a trajectory's energy whenever the search jumps to an unrelated structure. A real change of electronic state at a given structure shows against its single point, and is then listed as a doubt."}, "known_errors": ["This sort of step missed our check against measurements. Against 4 measured apparent activation energies, of silanes with silica's OH and of water with Al–CH₃, with zero-point terms added, r²SCAN+rVV10 was off by 0.27 eV on average (31% of their mean size), and too low in 2. On the same structures the error was 0.26 eV (30%) in HSE06-D3(BJ), 0.28 eV (33%) in rev-vdW-DF2, 0.48 eV (56%) in RPBE. Of 5 differences over 0.3 eV between those cases, r²SCAN+rVV10 had the right sign in 3, and was off by 0.45 eV (55%) on average. One reference was measured in supercritical CO₂, and one is our slope through two measured rates. No barrier of a metal precursor, or on a nitride, was checked. As a rough test of energies, one molecule's ligand exchanges in r²SCAN+rVV10 released this share of a whole cycle's measured heat, which includes the film's condensation: 72% for Al₂O₃.", "In 97 random steps of this kind, searched with one potential, a second search with twice the tries found a path more than 0.1 eV lower, or one with no barrier, in 16, where barriers averaged 0.9 eV. Three slower ones hadn't ended, and neither search can find a mechanism that wasn't among its routes.", "On our structures, mostly of non-metals, VASP's single points repeated 133 of r²SCAN+rVV10's barriers to 0.008 eV on average (1% of their mean size), and 159 reaction energies to 0.012 eV (1%). A finer k-mesh moved such values by under 0.01 eV on average (under 1%), and by 0.17 eV at most.", "Energies are electronic ones, extrapolated to no smearing, with no zero-point, thermal or entropy terms and no spin–orbit coupling. They hold for this slab and coverage, and the slab's size wasn't varied for this case."], "doubts": ["Some of these results are doubtful; see the notes after them."], "reacting_bonds": {"site_and_mechanism": "at an NH₂ bonded to one Hf, with the proton brought to an NH₂ bonded to one Hf (as the search began, since a pair that it drew together doesn't meet on the path)", "bonds_to_form": ["Si169–N163"], "bonds_to_break": ["N163–H164", "Si169–I173"], "pairs_that_the_search_drew_together": ["H164–I173", "H164–N166"]}, "outcome": "Two saddles were found on the path. The path's largest rise is from the path's end to the products apart.", "values": [{"quantity": "barrier", "definition": "The energy of saddle 1 less that of the adsorbed complex. It's the path's largest rise from a minimum to a later saddle. The path itself starts 1.30 eV above the latter, and no barrier between those two was calculated.", "eV": null}, {"quantity": "saddle's energy from the gas", "definition": "The energy of saddle 1 less that of the reactants apart. It's negative where the saddle lies below the gas's level.", "eV": {"r²SCAN+rVV10": -0.34, "HSE06-D3(BJ)": -0.5, "rev-vdW-DF2": -0.27, "RPBE": 0.47, "ωB97M-V": -0.4}, "agreement": "The slab's 4 methods with dispersion agree on the sign, and span 0.23 eV, or 68% of r²SCAN+rVV10's value. RPBE, without dispersion, has the opposite sign to r²SCAN+rVV10.", "zero_point_term_to_add_eV": {"r²SCAN+rVV10": 0.02}}, {"quantity": "reverse barrier", "definition": "The energy of saddle 1 less that of the path's end. It's the largest such rise on the way back from the path's end.", "eV": {"r²SCAN+rVV10": 2.02, "HSE06-D3(BJ)": 2.07, "rev-vdW-DF2": 1.88, "RPBE": 1.66, "ωB97M-V": 2.05}, "agreement": "The slab's 4 methods with dispersion span 0.19 eV, or 9% of r²SCAN+rVV10's value.", "zero_point_term_to_add_eV": {"r²SCAN+rVV10": -0.09}}, {"quantity": "largest rise", "definition": "Each method's own largest rise from one state to a later one, between the reactants and the products, among the states that it calculated. In r²SCAN+rVV10 it's from the path's end to the products apart.", "eV": {"HSE06-D3(BJ)": 2.11, "rev-vdW-DF2": 1.8, "RPBE": 1.35, "ωB97M-V": 1.95}, "zero_point_term_to_add_eV": {"r²SCAN+rVV10": -0.23}}, {"quantity": "adsorption energy", "definition": "The energy of the adsorbed complex less that of the reactants apart. It's negative where the gas binds, before it reacts. Only places near the reacting sites were searched.", "eV": {"r²SCAN+rVV10": -1.96, "HSE06-D3(BJ)": -2.2, "rev-vdW-DF2": -1.74, "RPBE": -0.68, "ωB97M-V": -2.01}, "agreement": "The slab's 4 methods with dispersion agree on the sign, and span 0.46 eV, or 23% of r²SCAN+rVV10's value. RPBE, without dispersion, has the same sign as r²SCAN+rVV10.", "zero_point_term_to_add_eV": {"r²SCAN+rVV10": 0.05}}, {"quantity": "reaction energy", "definition": "The energy of the products apart less that of the reactants apart. It's negative where the step releases energy. The surface after was relaxed from this path's end, and may not be in its lowest form.", "eV": {"r²SCAN+rVV10": -0.4, "HSE06-D3(BJ)": -0.46, "rev-vdW-DF2": -0.34, "RPBE": 0.16, "ωB97M-V": -0.5}, "agreement": "The slab's 4 methods with dispersion agree on the sign, and span 0.16 eV, or 40% of r²SCAN+rVV10's value. RPBE, without dispersion, has the opposite sign to r²SCAN+rVV10.", "zero_point_term_to_add_eV": {"r²SCAN+rVV10": -0.12}}, {"quantity": "reaction energy before anything leaves", "definition": "The energy of the path's end less that of the reactants apart. At the path's end the acid is a salt, with its proton on N166, 4.9 Å from the halide.", "eV": {"r²SCAN+rVV10": -2.37, "HSE06-D3(BJ)": -2.57, "rev-vdW-DF2": -2.15, "RPBE": -1.19, "ωB97M-V": -2.45}, "agreement": "The slab's 4 methods with dispersion agree on the sign, and span 0.42 eV, or 18% of r²SCAN+rVV10's value. RPBE, without dispersion, has the same sign as r²SCAN+rVV10.", "zero_point_term_to_add_eV": {"r²SCAN+rVV10": 0.11}}, {"quantity": "desorption energy of what leaves", "definition": "The energy of the products apart less that of the path's end. It includes the surface's relaxation afterwards, and no barrier to it was searched for. At the path's end the acid is a salt, with its proton on N166, 4.9 Å from the halide.", "eV": {"HSE06-D3(BJ)": 2.11, "rev-vdW-DF2": 1.8, "RPBE": 1.35, "ωB97M-V": 1.95}, "zero_point_term_to_add_eV": {"r²SCAN+rVV10": -0.23}}], "notes": ["A separate search over sites and conformers found no product of this equation alone that lies more than 0.05 eV below this path's."], "states": {"about": "All of these are r²SCAN+rVV10's, unless a key names another method. An atom's number is its place in the cell, and a bonded neighbour is any atom within about 1.3 times the sum of the covalent radii, which at a saddle can be a mere contact. Energies count from the surface before the step, with any arriving gas far away. An imaginary wavenumber is from DFT's curvature along a direction that the optimiser's model gave, so its size is a lower limit. Stiff vibrations are the harmonic ones above 1300 cm⁻¹, of the atoms around the reacting bonds alone. A slab's gap and edges are those of the whole thin slab at its k-points, surface states and underside included, so they aren't the material's own. Where a molecule has no bound empty level, its LUMO is a state of its box. The dipole is the whole cell's, and is positive where its positive end is on top.", "in_order": [{"state": "the surface before the step", "is": "a minimum", "lengths_Å": {"N163–H164": 1.01, "H164–N166": 3.31}, "stiff_vibrations_per_cm": [1556, 1563, 3491, 3507, 3576, 3594], "bonded_neighbours_Å": {"N163": "H165 1.01, H164 1.01, Hf159 2.09", "H164": "N163 1.01", "N166": "H168 1.01, H167 1.01, Hf159 2.11"}, "bader_charges_e": {"N163": -1.3, "H164": 0.34, "N166": -1.3}, "gap_eV": {"r²SCAN+rVV10": 3.63, "HSE06-D3(BJ)": 4.18}, "band_edges_from_the_vacuum_eV": {"r²SCAN+rVV10": {"highest_filled": -4.54, "lowest_empty": -0.9}, "HSE06-D3(BJ)": {"highest_filled": -5.14, "lowest_empty": -0.95}}, "dipole_e_Å": 0.51}, {"state": "the arriving gas", "is": "a molecule of SiH₂I₂", "lengths_Å": {"Si169–I173": 2.44}, "stiff_vibrations_per_cm": [2246, 2263], "bonded_neighbours_Å": {"Si169": "H170 1.48, H171 1.48, I173 2.44, I172 2.44", "I173": "Si169 2.44"}, "bader_charges_e": {"Si169": 2.51, "I173": -0.59}, "homo_lumo_gap_eV": {"r²SCAN+rVV10": 4.9, "HSE06-D3(BJ)": 5.47}}, {"state": "the adsorbed complex", "is": "a minimum off the path, the lowest that was found with the gas whole, which may lie at another site", "energy_eV": -1.96, "lengths_Å": {"Si169–I173": 2.71, "Si169–N160": 1.79, "Si169–H161": 2.3}, "stiff_vibrations_per_cm": [1554, 1580, 2273, 2327, 3488, 3490, 3569, 3573], "bonded_neighbours_Å": {"N160": "H161 1.02, H162 1.03, Si169 1.79, Hf159 2.36", "H161": "N160 1.02", "Si169": "H171 1.46, H170 1.46, N160 1.79, I173 2.71, I172 2.82", "I173": "Si169 2.71"}, "bader_charges_e": {"N160": -1.6, "H161": 0.4, "Si169": 2.65, "I173": -0.65, "sum over the atoms from the gas": 0.0}, "gap_eV": {"r²SCAN+rVV10": 3.86, "HSE06-D3(BJ)": 4.73}, "dipole_e_Å": -0.5, "other_bonds_since_the_reactants": "N160–Si169 formed"}, {"state": "the path's start", "is": "a minimum", "energy_eV": -0.66, "lengths_Å": {"Si169–N163": 4.72, "N163–H164": 1.01, "Si169–I173": 2.47, "H164–I173": 2.94, "H164–N166": 4.01}}, {"state": "saddle 1", "is": "a saddle", "energy_eV": -0.34, "lengths_Å": {"Si169–N163": 2.89, "N163–H164": 1.02, "Si169–I173": 2.46, "H164–I173": 4.15, "H164–N166": 3.79}, "angles_deg": {"H164–N163–Si169": 78, "I173–Si169–N163": 85}, "imaginary_wavenumber_per_cm": 63, "stiff_vibrations_per_cm": [1530, 1557, 2193, 2283, 3463, 3488, 3556, 3566], "bonded_neighbours_Å": {"N163": "H165 1.01, H164 1.02, Hf159 2.14", "H164": "N163 1.02", "N166": "H168 1.01, H167 1.01, Hf159 2.15", "Si169": "H171 1.47, H170 1.48, I172 2.45, I173 2.46", "I173": "Si169 2.46"}, "bader_charges_e": {"N163": -1.28, "H164": 0.32, "N166": -1.31, "Si169": 2.49, "I173": -0.59}, "gap_eV": {"r²SCAN+rVV10": 2.73, "HSE06-D3(BJ)": 3.53}, "dipole_e_Å": 0.08, "other_bonds_since_the_reactants": "N151–Hf159 formed"}, {"state": "intermediate 1", "is": "a minimum", "energy_eV": -2.04, "lengths_Å": {"Si169–N163": 1.76, "N163–H164": 1.02, "Si169–I173": 3.33, "H164–I173": 4.26, "H164–N166": 2.22}, "stiff_vibrations_per_cm": [1547, 1565, 2287, 2316, 3344, 3441, 3477, 3556], "bonded_neighbours_Å": {"N163": "H164 1.02, H165 1.02, Si169 1.76, Hf159 2.45", "H164": "N163 1.02", "N166": "H168 1.01, H167 1.02, Hf159 2.15", "Si169": "H171 1.47, H170 1.47, N163 1.76, I172 2.52", "I173": "none"}, "bader_charges_e": {"N163": -1.62, "H164": 0.42, "N166": -1.31, "Si169": 2.76, "I173": -0.72}, "gap_eV": {"r²SCAN+rVV10": 3.71, "HSE06-D3(BJ)": 4.66}, "dipole_e_Å": -0.3, "other_bonds_since_the_reactants": "N151–Hf159 formed"}, {"state": "saddle 2", "is": "a saddle", "energy_eV": -1.78, "lengths_Å": {"Si169–N163": 1.71, "N163–H164": 1.25, "Si169–I173": 3.64, "H164–I173": 4.63, "H164–N166": 1.35}, "angles_deg": {"H164–N163–Si169": 121, "I173–Si169–N163": 74}, "imaginary_wavenumber_per_cm": 1036, "stiff_vibrations_per_cm": [1513, 1590, 1643, 2255, 2269, 3323, 3496, 3585], "bonded_neighbours_Å": {"N163": "H165 1.03, H164 1.25, Si169 1.71, Hf159 2.32", "H164": "N163 1.25, N166 1.35, Hf159 2.29", "N166": "H168 1.01, H167 1.01, H164 1.35, Hf159 2.28", "Si169": "H170 1.47, H171 1.48, N163 1.71, I172 2.52", "I173": "none"}, "bader_charges_e": {"N163": -1.77, "H164": 0.5, "N166": -1.28, "Si169": 2.79, "I173": -0.75}, "gap_eV": {"r²SCAN+rVV10": 3.5, "HSE06-D3(BJ)": 4.28}, "dipole_e_Å": -0.55, "other_bonds_since_the_reactants": "N151–Hf159 formed"}, {"state": "the path's end", "is": "a minimum", "energy_eV": -2.37, "lengths_Å": {"Si169–N163": 1.69, "N163–H164": 2.8, "Si169–I173": 4.2, "H164–I173": 4.91, "H164–N166": 1.02}, "stiff_vibrations_per_cm": [1652, 1660, 2176, 2240, 3352, 3425, 3522, 3560], "bonded_neighbours_Å": {"N163": "H165 1.02, Si169 1.69, Hf159 2.14", "H164": "N166 1.02", "N166": "H167 1.01, H164 1.02, H168 1.02, Hf159 2.41", "Si169": "H171 1.48, H170 1.49, N163 1.69, I172 2.52", "I173": "none"}, "bader_charges_e": {"N163": -1.83, "H164": 0.41, "N166": -1.13, "Si169": 2.79, "I173": -0.77}, "gap_eV": {"r²SCAN+rVV10": 3.51, "HSE06-D3(BJ)": 3.87}, "dipole_e_Å": -0.31, "other_bonds_since_the_reactants": "N151–Hf159 formed"}, {"state": "the surface after the step", "is": "a minimum", "lengths_Å": {"Si169–N163": 1.68}, "stiff_vibrations_per_cm": [1556, 2190, 2261, 3497, 3519, 3579], "bonded_neighbours_Å": {"N163": "H165 1.01, Si169 1.68, Hf159 2.15", "N166": "H168 1.01, H167 1.01, Hf159 2.13", "Si169": "H170 1.47, H171 1.49, N163 1.68, I172 2.55"}, "bader_charges_e": {"N163": -1.78, "N166": -1.31, "Si169": 2.78}, "gap_eV": {"r²SCAN+rVV10": 3.91, "HSE06-D3(BJ)": 4.5}, "band_edges_from_the_vacuum_eV": {"r²SCAN+rVV10": {"highest_filled": -5.11, "lowest_empty": -1.2}, "HSE06-D3(BJ)": {"highest_filled": -5.7, "lowest_empty": -1.2}}, "dipole_e_Å": 0.04, "other_bonds_since_the_reactants": "N151–Hf159 formed"}, {"state": "the leaving gas", "is": "a molecule of HI", "lengths_Å": {"H164–I173": 1.61}, "stiff_vibrations_per_cm": [2319], "bonded_neighbours_Å": {"H164": "I173 1.61", "I173": "H164 1.61"}, "bader_charges_e": {"H164": -0.06, "I173": 0.06}, "homo_lumo_gap_eV": {"r²SCAN+rVV10": 5.62, "HSE06-D3(BJ)": 6.2}}]}, "structures": {"about": "Positions in Å of the reacting groups and the atoms that hold them, with the vacuum along +z. The slab is periodic in its plane, so two bonded atoms may be printed a cell apart. The minima and saddles are r²SCAN+rVV10's.", "the path's start": "Hf159 -0.45 9.67 15.19; N163 -0.40 7.75 16.02; H164 -1.21 7.28 16.40; H165 0.37 7.54 16.65; N166 0.78 10.76 16.52; H167 0.40 11.19 17.36; H168 1.77 10.62 16.69; Si169 -2.60 3.59 16.36; H170 -3.83 2.78 16.28; H171 -1.99 4.05 15.11; I172 -0.87 2.27 17.55; I173 -3.11 5.53 17.80", "saddle 1": "Hf159 -0.50 10.07 15.11; N163 -0.53 8.23 16.20; H164 -0.40 7.41 15.61; H165 0.21 8.19 16.89; N166 0.75 10.87 16.65; H167 0.32 11.31 17.45; H168 1.55 10.36 17.02; Si169 -2.36 6.34 17.38; H170 -3.28 5.26 17.84; H171 -2.23 6.18 15.92; I172 -0.34 5.80 18.66; I173 -3.67 8.33 18.00", "saddle 2": "Hf159 -0.53 10.26 14.99; N163 -0.69 8.84 16.81; H164 0.14 9.72 17.12; H165 -1.61 9.13 17.17; N166 0.79 10.85 16.76; H167 0.54 11.60 17.40; H168 1.79 10.71 16.83; Si169 -0.52 7.23 17.38; H170 -0.89 7.04 18.79; H171 -1.09 6.17 16.52; I172 1.95 6.75 17.35; I173 -4.10 7.85 17.26", "the path's end": "Hf159 -0.53 10.04 15.03; N163 -0.52 8.25 16.19; H164 -0.03 10.52 17.75; H165 -1.45 7.81 16.13; N166 0.65 10.71 17.01; H167 0.95 11.67 17.14; H168 1.46 10.12 17.22; Si169 0.14 7.52 17.56; H170 0.15 8.35 18.80; H171 -0.41 6.18 17.85; I172 2.62 7.15 17.31; I173 -4.04 7.74 17.19"}, "notes_on_the_results": {"doubts": ["The prepared surface is metastable. A lowest product may gain by that same move.", "The path's start lies 1.30 eV above the adsorbed complex. No path up to it was converged, so a higher saddle may lie there. Or a much easier way may start from that complex."]}, "run_times": ["search for the lowest product with the learned potential PET-MAD and D3(BJ), 5 runs (164 to 173 atoms): 511 to 1,324 s each on 16 vCPUs (AMD EPYC, Intel Xeon).", "first guesses at the step's saddles with the learned potential PET-MAD and D3(BJ), 5 runs (164 to 173 atoms): 559 to 1,046 s each on 16 vCPUs (AMD EPYC).", "relaxations with a learned potential, and not DFT, 6 runs (162 to 173 atoms): 35 to 67 s each on one shared H100.", "checks of the proposed structures with the learned potential PET-MAD and D3(BJ), 6 runs (164 to 173 atoms): 43 to 383 s each on 8 vCPUs (AMD EPYC, Intel Xeon).", "r²SCAN+rVV10 relaxation in our DFT code, with the learned potential PET-MAD choosing the steps, 29 runs (159 to 173 atoms): 32 to 270 s each on 16 vCPUs (AMD EPYC, Intel Xeon).", "r²SCAN+rVV10 single point in our DFT code, with a search for lower electronic states, 34 runs (159 to 173 atoms): 38 to 577 s each on 16 vCPUs (AMD EPYC, AMD EPYC 9755, Intel Xeon, Intel Xeon 6975P-C).", "r²SCAN+rVV10 relaxation of a molecule in our DFT code, with the learned potential PET-MAD choosing the steps, 4 runs (2 to 5 atoms): 14 to 20 s each on 8 vCPUs (AMD EPYC, Intel Xeon).", "r²SCAN+rVV10 single point of a molecule in our DFT code, with a search for lower electronic states, 4 runs (2 to 5 atoms): 14 to 28 s each on 8 vCPUs (AMD EPYC, Intel Xeon).", "search for the step's paths with the learned potential PET-MAD and D3(BJ) (173 atoms): 12,618 s on 16 vCPUs (AMD EPYC).", "searches for saddles and their ends with a learned potential, and not DFT, 3 runs (173 atoms): 47 to 268 s each on one shared H100.", "turning groups about their bonds, with no energies: 5 s on 4 vCPUs (AMD EPYC).", "r²SCAN+rVV10 search for saddles and their ends in our DFT code, with the learned potential PET-MAD choosing the steps, 3 runs (173 atoms): 401 to 1,338 s each on 16 vCPUs (AMD EPYC, Intel Xeon).", "rev-vdW-DF2 single point of a molecule in our DFT code, with a search for lower electronic states, 2 runs (2 to 5 atoms): 17 to 22 s each on 8 vCPUs (AMD EPYC, Intel Xeon).", "RPBE single point of a molecule in our DFT code, with a search for lower electronic states, 2 runs (2 to 5 atoms): 10 to 13 s each on 8 vCPUs (AMD EPYC, Intel Xeon).", "HSE06-D3(BJ) single point of a molecule in our DFT code, with a search for lower electronic states, 2 runs (2 to 5 atoms): 19 to 25 s each on 8 vCPUs (AMD EPYC, Intel Xeon).", "ωB97M-V single point of a molecule in our DFT code, with a search for lower electronic states, 2 runs (2 to 5 atoms): 60 to 81 s each on 8 vCPUs (AMD EPYC, Intel Xeon).", "rev-vdW-DF2 single point in our DFT code, with a search for lower electronic states (168 atoms): 40 s on 16 vCPUs (AMD EPYC).", "RPBE single point in our DFT code, with a search for lower electronic states (168 atoms): 47 s on 16 vCPUs (Intel Xeon).", "HSE06-D3(BJ) single point in our DFT code, with a search for lower electronic states (168 atoms): 537 s on 16 vCPUs (Intel Xeon).", "ωB97M-V single point in our DFT code, with a search for lower electronic states (168 atoms): 1,852 s on 16 vCPUs (Intel Xeon).", "rev-vdW-DF2 single points on 6 structures in our DFT code, with a search for lower electronic states (173 atoms): 435 s on 16 vCPUs (Intel Xeon).", "RPBE single points on 6 structures in our DFT code, with a search for lower electronic states (173 atoms): 208 s on 16 vCPUs (AMD EPYC).", "HSE06-D3(BJ) single points on 6 structures in our DFT code, with a search for lower electronic states (173 atoms): 2,820 s on 16 vCPUs (Intel Xeon).", "ωB97M-V single points on 6 structures in our DFT code, with a search for lower electronic states (173 atoms): 9,158 s on 16 vCPUs (Intel Xeon).", "r²SCAN+rVV10 force constants by finite differences in our DFT code, 7 runs (168 to 173 atoms): 488 to 804 s each on 16 vCPUs (AMD EPYC, Intel Xeon).", "r²SCAN+rVV10 force constants by finite differences in our DFT code, 2 runs (2 to 5 atoms): 39 to 90 s each on 8 vCPUs (AMD EPYC, Intel Xeon)."]}